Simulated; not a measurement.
{"formula": "AuZn8Ga2", "space_group": "C2/m", "property": "optical response and colour of a metal", "method": {"name": "r²SCAN", "program": "dft", "known_error": "In our tests on 21 metals, its reflectance near 633 nm missed the measured one by 4 percentage points in the median, but by 19 to 28 in copper, TiN and AuAl₂, and in an earlier test by 38 in VN."}, "notes": ["The spectrum is that of independent particles, without local fields or spin–orbit coupling. The free electrons' damping isn't calculated, but taken as 0.1 eV. The transitions between bands are smeared by 0.1 eV, and their lifetimes, which would smooth peaks and dips, are left out.", "A reflectance is a flat surface's at normal incidence, and the colour is that of its mirror reflection in daylight. They and ε are means over polarisations. The film is free-standing and has that mean ε, and the sunlight is AM1.5G. The sphere is far smaller than the wavelength, and a value for a range is a mean over photon energy. The dip is the lowest clear local minimum from 390 to 750 nm, and its place is only rough.", "The lowest plasmon is taken as the first energy at which ε₁ rises through zero with an ε₂ under 2, or under 5 if that zero is sharp. The strongest peak of energy loss can lie far higher. Over 8 eV ε₁ often grazes zero, so the plasmon can be many eV wide, and another zero could have counted. Its energy hasn't been tested against measurement."], "caution": "The crystal's structure or ground state is in some doubt; see the notes after the results.", "structure": {"cell": {"a": 17.158, "b": 4.489, "c": 4.787, "beta": 106.08}, "sites": [["Au", "2a", 0, 0, 0], ["Zn", "4i", 0.0837, 0, 0.6117], ["Zn", "4i", 0.1575, 0, 0.1894], ["Zn", "4i", 0.2495, 0, 0.8438], ["Zn", "4i", 0.4766, 0, 0.7224], ["Ga", "4i", 0.3239, 0, 0.4362]], "relaxed_in": "r²SCAN", "starting_structure": "a calculated one from the Alexandria database"}, "values": {"unscreened_plasma_energy_of_free_electrons_eV": 6.2, "least_unscreened_plasma_energy_over_polarisations_eV": 4.82, "polarisation_of_plasmon_and_onset": "in the direction in which the crystal conducts best", "lowest_plasmon_eV": 12.11, "interband_onset_eV": null, "reflectance_percent": {"450 nm": 79, "550 nm": 77, "633 nm": 76, "650 nm": 76}, "permittivity_at_633_nm": {"ε1": -23, "ε2": 31}, "dip_in_reflectance": {"wavelength_nm": 610, "reflectance_percent": 75}, "interband_ε2": {"0.5 eV": 155, "0.75 eV": 117, "1 eV": 73, "1.25 eV": 56, "1.5 eV": 40, "2 eV": 30, "3 eV": 12, "5 eV": 2.4}, "plasmonic_quality_−ε1/ε2_at_633_nm": 0.76, "colour_CIELAB": {"L*": 90, "a*": 0, "b*": -2, "C*": 2}, "sunlight_absorbed_by_an_opaque_piece_percent": 21, "daylight_through_a_10_nm_film_percent": 11, "width_of_hyperbolic_range_eV": 0.0, "absorption_of_a_small_sphere_in_water_um2_per_um3": {"400 to 700 nm": 6.8, "700 to 1350 nm": 2.0}, "mean_interband_ε2_from_800_to_2500_nm": 84}, "ground_state": {"method": "r²SCAN", "program": "dft", "energy_above_hull_meV_per_atom": 58, "magnetic_order": "none"}, "notes_on_the_results": {"notes": ["The free electrons' plasma energy is 6.20 eV (7.6 along b, 5.8 along a and 4.8 perpendicular to the ab plane). The plasmon is given for light polarised in the direction in which the crystal conducts best. With the transitions between bands, the lowest plasmon lies at 12.11 eV, where that polarisation's ε₁ rises through zero and ε₂, with the free electrons' part, is 0.88.", "For light polarised in the direction in which the crystal conducts best, the ε₂ of the transitions between bands is already over 1 at 0.3 eV, the lowest energy that is looked at, so no onset is given. A clear window, in which it stays under 1 just above the plasmon, is looked for only where the plasmon lies under 5 eV.", "At 633 nm, by axis, ε is −33 + 23i along b, −25 + 36i at 28° from a and −13 + 33i at 12° from c. Depending on the polarisation, the reflectance runs from 69 to 83%, a contrast of 14 points.", "The absorption of a small sphere of it in water has no strong, clear peak between 0.5 and 5 eV, but rises to 100 μm² per μm³ by 5 eV. The sphere's plasmon needs ε₁ near −3.5 and a small ε₂.", "The remaining notes are on the crystal's structure and ground state.", "The crystal's relaxation moved far from the starting structure.", "Started from a learned potential's guess instead, DFT relaxes the crystal into another form, with space group C2/m and 15.68 Å³ per atom, which is 25 meV per atom lower, and which the energy above the hull doesn't count."]}, "run_times": {"this_property": ["r²SCAN single point with independent-particle optics (11 atoms, 336 k-points, 84-point k-mesh for the optics, 126 bands, k·p interpolation between the k-points): 45 s on 16 vCPUs (AMD EPYC)."]}}